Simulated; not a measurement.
{"formula": "KPbFe2I8", "space_group": "P1", "property": "refractive index and optical absorption", "method": {"name": "r²SCAN+U+rVV10 by independent particles, moved to HSE06's gap, without excitons, local fields, phonons or spin–orbit coupling", "program": "dft", "known_error": "We have no test on magnets, and in our tests on 54 other crystals with direct gaps over 1.2 eV, it missed the refractive index measured below the gap by 3% on average."}, "notes": ["In a magnet one shift for all transitions is crude, and those within an ion's own shell, which colour many such crystals, are missing. If p, d or f levels of Pb and I form a band edge, spin–orbit coupling mixes them, which can brighten a weak or forbidden transition, though not one that parity forbids.", "Spin–orbit coupling, which is left out, narrows the band gap by an estimated 0.11 eV, and may move the onsets by as much.", "The onsets share the error of HSE06's gap. In our tests on 44 magnetic insulators of 3d metals, HSE06 missed the measured gap, mostly an edge of absorption, by 0.7 eV on average, and was usually too wide.", "The remaining notes are on the crystal's structure and ground state.", "In our tests on five chlorides and bromides, the gap in r²SCAN with a U was up to 1.5 eV too narrow.", "With spin–orbit coupling a gap in r²SCAN+U+rVV10 is usually too narrow, so it needn't be nearer the real one than the gap without.", "r²SCAN+U+rVV10 can choose the wrong magnetic order, or give one to a crystal that really has none.", "With a U, an order of the d orbitals can distort a crystal far more than it really does."], "caution": "The crystal's structure or ground state is in some doubt; see the notes after the results.", "values": {"refractive_index_at_long_wavelengths": 2.19, "electronic_permittivity": 4.78, "refractive_index_at_589_nm": 2.53, "refractive_index_at_589_nm_by_polarisation": {"at 31° from b": 2.47, "at 58° from a": 2.52, "at 15° from c": 2.6}, "birefringence_at_long_wavelengths": 0.07, "birefringence_at_589_nm": 0.131, "abbe_number": null, "onset_of_direct_absorption_at_1_per_μm_eV": 1.86, "onset_above_band_gap_eV": 0.08, "onset_of_direct_absorption_at_10_per_μm_eV": 2.48, "direct_absorption_at_589_nm_per_μm": 7.1, "efficiency_of_an_ideal_solar_cell_0.5_μm_thick_by_direct_absorption_percent": 24.4}, "structure": {"cell": {"a": 7.255, "b": 7.331, "c": 10.717, "alpha": 91.03, "beta": 90.51, "gamma": 117.92}, "sites": [["K", "1a", 0, 0, 0], ["Pb", "1a", 0.1004, 0.0965, 0.4403], ["Fe", "1a", 0.3979, 0.7386, 0.1912], ["Fe", "1a", 0.7998, 0.4555, 0.7106], ["I", "1a", 0.0446, 0.7139, 0.2807], ["I", "1a", 0.1411, 0.4796, 0.6278], ["I", "1a", 0.3927, 0.3783, 0.2318], ["I", "1a", 0.4358, 0.809, 0.9542], ["I", "1a", 0.4791, 0.1278, 0.6312], ["I", "1a", 0.7262, 0.077, 0.2882], ["I", "1a", 0.7845, 0.79, 0.6559], ["I", "1a", 0.7996, 0.436, 0.9468]], "relaxed_in": "r²SCAN+U+rVV10 (U = 2.5 eV on Fe)", "starting_structure": "a calculated one from the Alexandria database"}, "ground_state": {"method": "r²SCAN+U+rVV10", "program": "dft", "energy_above_hull_meV_per_atom": 80, "magnetic_order": "antiferromagnetic"}, "notes_on_the_results": {"notes": ["Every transition is moved up by 0.62 eV, which makes the least direct gap 1.85 eV, as in HSE06. The band gap in HSE06 is 1.77 eV, and without phonons nothing is absorbed between the two.", "The transition across r²SCAN+U+rVV10's least direct gap is forbidden or nearly so: its Kane energy 2|p|²/m is under 0.01 eV. The first transition at that point whose mean Kane energy is 1 eV or more lies 2.58 eV higher.", "The polarisations' onsets lie close together: their spread, from where one reaches 1 per μm to where all do, is 0.04 eV.", "Up to 9 eV, the mean ε₂, smoothed by 0.1 eV, has peaks of 2.3 at 2.6 eV, 2.0 at 3.5 eV, 4.9 at 4.9 eV and 5.4 at 8.2 eV.", "Light of 589 nm lies above the direct gap, so the index there is the real part of a complex one, which we haven't tested and which can change fast with the wavelength. The mean index doesn't rise from 656 nm to 486, where it is 2.58 and 2.43, so it has no Abbe number.", "Sunlight (AM1.5G) offers 20.3 mA/cm² above the band gap of 1.77 eV, of which a film 500 nm thick on a mirror, with no reflection at its front, absorbs 18.0 by direct transitions. With only the radiative loss of a perfect absorber with that gap, a film's efficiency would be 24.4%.", "The remaining notes are on the crystal's structure and ground state.", "The crystal's relaxation began in space group P-3 with 12 atoms in the primitive cell, and didn't keep that symmetry.", "The ground state's band edges weren't searched for again with spin–orbit coupling, so its gap with that may be too wide."]}, "run_times": {"this_property": ["HSE06 single point with band energies (24 atoms, 8 k-points, bands at 5 k-points, spin-polarised): 2.1 min on 32 vCPUs (AMD EPYC).", "r²SCAN+U+rVV10 single point with independent-particle optics (24 atoms, 40 k-points, 377 bands, k·p interpolation between the k-points, spin-polarised): 6.5 min on 16 vCPUs (Intel Xeon).", "r²SCAN+U+rVV10 single point with independent-particle optics (24 atoms, 40 k-points, 1 k-point for the optics, 63 empty bands, spin-polarised): 11 min on 16 vCPUs (Intel Xeon).", "Together these used 5.8 vCPU-hours."]}}